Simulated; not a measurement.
{"material": "amorphous Ga₀.₈Ho₀.₂O₁.₅ on GaN", "family": "amorphous insulators on GaN and silicon carbide", "design": {"channel": "GaN", "host": "Ga", "guest": "Ho", "share": 0.2, "nitrogen": 0}, "what": "one periodic stack of amorphous Ga₀.₈Ho₀.₂O₁.₅ and GaN(0001), with two interfaces", "formula": "Ga160Ho10H18N120O84", "method": "Quenched from the melt with the learned potential PET-MAD, and partly relaxed in r²SCAN (our DFT code) with the channel's inner planes held. The barriers use this stack's line-up, HSE06 edges for the channel, and dielectric-dependent PBE0 edges for the vibrating glass. The channel is two mirrored halves, whose backs are capped with hydrogen and face each other across a gap.", "check_against_measurements": {"summary": "Barriers for holes were compared with 18 photoemission values from three groups, mostly of simple oxides on GaN. A change of insulator within one group's values was 0.63 eV off, against 1.03 eV for predicting no change, but among the metal oxides alone it was hardly better than predicting no change. Barriers for electrons failed the same check (1.6 eV off, no better than no change), and oxynitrides, the interface's own dipole and the other properties are unchecked.", "properties": {"barrier for holes": {"bar": "missed, with an error in a change of 0.63 eV, where 0.5 was allowed and predicting no change gives 1.03", "least_change_taken_as_resolved": "0.65 eV"}}, "failed": {"barrier for electrons": "an error in a change of 1.63 eV, against a bar of 0.50 and 1.60 for predicting no change"}}, "known_limit": "Against 12 measured cases on GaN and SiC, ten of this method's conduction edges were within about 0.8 eV, as often high as low. MgO's was about 3 eV too low, and that of an oxide of Al and Ti 1.5 eV too high. So a change in the barrier for electrons between insulators was no better than predicting none. Where our DFT code holds a lanthanide's 4f shell in the core, it uses pslibrary's PAW files with an added f projector. That projector was set by agreement with VASP, so a repeat in VASP isn't wholly independent.", "caveats": ["The learned potential treated Ho as Y. DFT has Ho with its 4f shell in the core, so the edges leave out any 4f levels.", "By our own rule, a cell is partly crystallised if its cations' strongest Bragg peak is over half a perfect crystal's. Glassy ones have 0.15 to 0.4 of it, and some lie between.", "The hybrid's gaps of these glasses can miss those of real films by about 2 eV either way. Silica's is 9.9 eV against a measured 8.9 (Afanas'ev and Stesmans, 2000), and MgO's barriers on GaN are 2.3 eV for holes and 0.1 for electrons, against a measured 1.2 and 2.8 (Supardan and colleagues, 2019)."], "against_photoemission": "This very pair wasn't compared. In the check's Ga₂O₃ on GaN, the insulator's conduction edge over the channel's valence edge is 0.38 eV below one group's measured value, and the barrier for holes is within 0.1 eV of one group's measured value. This design may miss by another amount.", "quench_ps": 13.8, "partly_crystallised": false, "strongest_bragg_peak_of_the_cations": 0.215, "barriers_ev": {"electrons": 0.343, "holes": 1.577}, "r2scan_gap_at_one_k_point_ev": 2.276, "largest_force_left_ev_angstrom": 0.043, "structure_from_learned_potential": {"lattice_angstrom": [[9.567, 5.524, 0.0], [-9.567, 5.524, 0.0], [0.0, 0.0, 46.51]], "sites_fractional": [["Ga", 0.9881, 0.4934, 0.6039], ["Ga", 0.1621, 0.8298, 0.6039], ["Ga", 0.9939, 0.9969, 0.603], ["Ga", 0.1626, 0.3329, 0.6038], ["Ga", 0.3351, 0.6666, 0.6047], ["Ga", 0.3279, 0.1615, 0.6033], ["Ga", 0.4944, 0.4927, 0.6017], ["Ga", 0.6634, 0.8291, 0.6038], ["Ga", 0.4967, 0.9996, 0.6032], ["Ga", 0.6587, 0.3276, 0.6033], ["Ga", 0.8297, 0.6651, 0.6043], ["Ga", 0.8302, 0.1611, 0.6023], ["N", 0.1627, 0.6612, 0.5913], ["N", 0.3284, 0.9947, 0.5896], ["N", 0.162, 0.1646, 0.5901], ["N", 0.3311, 0.5002, 0.5895], ["N", 0.4991, 0.8334, 0.59], ["N", 0.4935, 0.3262, 0.5886], ["N", 0.663, 0.6634, 0.5897], ["N", 0.8278, 0.9938, 0.5887], ["N", 0.6633, 0.164, 0.5892], ["N", 0.8243, 0.4969, 0.5896], ["N", 0.9968, 0.8302, 0.5897], ["N", 0.9941, 0.3311, 0.5894], ["Ga", 0.1664, 0.6659, 0.5484], ["Ga", 0.3327, 0.9993, 0.5476], ["Ga", 0.1662, 0.1666, 0.5479], ["Ga", 0.333, 0.5004, 0.5477], ["Ga", 0.5001, 0.8333, 0.5479], ["Ga", 0.4995, 0.3322, 0.5472], ["Ga", 0.6668, 0.6667, 0.5477], ["Ga", 0.8325, 0.9989, 0.5472], ["Ga", 0.6663, 0.1664, 0.5475], ["Ga", 0.832, 0.4997, 0.5478], ["Ga", 0.9996, 0.8327, 0.5478], ["Ga", 0.9993, 0.3333, 0.5477], ["N", 0.0, 0.5, 0.5337], ["N", 0.1667, 0.8333, 0.5337], ["N", 0.0, 0.0, 0.5337], ["N", 0.1667, 0.3333, 0.5337], ["N", 0.3333, 0.6667, 0.5337], ["N", 0.3333, 0.1667, 0.5337], ["N", 0.5, 0.5, 0.5337], ["N", 0.6667, 0.8333, 0.5337], ["N", 0.5, 0.0, 0.5337], ["N", 0.6667, 0.3333, 0.5337], ["N", 0.8333, 0.6667, 0.5337], ["N", 0.8333, 0.1667, 0.5337], ["Ga", 0.0, 0.5, 0.4916], ["Ga", 0.1667, 0.8333, 0.4916], ["Ga", 0.0, 0.0, 0.4916], ["Ga", 0.1667, 0.3333, 0.4916], ["Ga", 0.3333, 0.6667, 0.4916], ["Ga", 0.3333, 0.1667, 0.4916], ["Ga", 0.5, 0.5, 0.4916], ["Ga", 0.6667, 0.8333, 0.4916], ["Ga", 0.5, 0.0, 0.4916], ["Ga", 0.6667, 0.3333, 0.4916], ["Ga", 0.8333, 0.6667, 0.4916], ["Ga", 0.8333, 0.1667, 0.4916], ["N", 0.1667, 0.6667, 0.4778], ["N", 0.3333, 1.0, 0.4778], ["N", 0.1667, 0.1667, 0.4778], ["N", 0.3333, 0.5, 0.4778], ["N", 0.5, 0.8333, 0.4778], ["N", 0.5, 0.3333, 0.4778], ["N", 0.6667, 0.6667, 0.4778], ["N", 0.8333, 1.0, 0.4778], ["N", 0.6667, 0.1667, 0.4778], ["N", 0.8333, 0.5, 0.4778], ["N", 0.0, 0.8333, 0.4778], ["N", 1.0, 0.3333, 0.4778], ["Ga", 0.1667, 0.6667, 0.4357], ["Ga", 0.3333, 1.0, 0.4357], ["Ga", 0.1667, 0.1667, 0.4357], ["Ga", 0.3333, 0.5, 0.4357], ["Ga", 0.5, 0.8333, 0.4357], ["Ga", 0.5, 0.3333, 0.4357], ["Ga", 0.6667, 0.6667, 0.4357], ["Ga", 0.8333, 1.0, 0.4357], ["Ga", 0.6667, 0.1667, 0.4357], ["Ga", 0.8333, 0.5, 0.4357], ["Ga", 0.0, 0.8333, 0.4357], ["Ga", 1.0, 0.3333, 0.4357], ["N", 0.0, 0.5, 0.422], ["N", 0.1667, 0.8333, 0.422], ["N", 0.0, 0.0, 0.422], ["N", 0.1667, 0.3333, 0.422], ["N", 0.3333, 0.6667, 0.422], ["N", 0.3333, 0.1667, 0.422], ["N", 0.5, 0.5, 0.422], ["N", 0.6667, 0.8333, 0.422], ["N", 0.5, 0.0, 0.422], ["N", 0.6667, 0.3333, 0.422], ["N", 0.8333, 0.6667, 0.422], ["N", 0.8333, 0.1667, 0.422], ["Ga", 0.0, 0.5, 0.3799], ["Ga", 0.1667, 0.8333, 0.3799], ["Ga", 0.0, 0.0, 0.3799], ["Ga", 0.1667, 0.3333, 0.3799], ["Ga", 0.3333, 0.6667, 0.3799], ["Ga", 0.3333, 0.1667, 0.3799], ["Ga", 0.5, 0.5, 0.3799], ["Ga", 0.6667, 0.8333, 0.3799], ["Ga", 0.5, 0.0, 0.3799], ["Ga", 0.6667, 0.3333, 0.3799], ["Ga", 0.8333, 0.6667, 0.3799], ["Ga", 0.8333, 0.1667, 0.3799], ["N", 0.1667, 0.6667, 0.3661], ["N", 0.3333, 1.0, 0.3661], ["N", 0.1667, 0.1667, 0.3661], ["N", 0.3333, 0.5, 0.3661], ["N", 0.5, 0.8333, 0.3661], ["N", 0.5, 0.3333, 0.3661], ["N", 0.6667, 0.6667, 0.3661], ["N", 0.8333, 1.0, 0.3661], ["N", 0.6667, 0.1667, 0.3661], ["N", 0.8333, 0.5, 0.3661], ["N", 0.0, 0.8333, 0.3661], ["N", 1.0, 0.3333, 0.3661], ["H", 0.3333, 1.0, 0.3442], ["H", 0.1667, 0.1667, 0.3442], ["H", 0.3333, 0.5, 0.3442], ["H", 0.5, 0.8333, 0.3442], ["H", 0.6667, 0.6667, 0.3442], ["H", 0.6667, 0.1667, 0.3442], ["H", 0.8333, 0.5, 0.3442], ["H", 0.0, 0.8333, 0.3442], ["H", 1.0, 0.3333, 0.3442], ["Ga", 0.0032, 0.4964, 0.9973], ["Ga", 0.1723, 0.8342, 0.0029], ["Ga", 0.0049, 0.9977, 0.9997], ["Ga", 0.1702, 0.334, 0.9994], ["Ga", 0.3374, 0.6659, 0.9995], ["Ga", 0.3391, 0.1641, 0.0026], ["Ga", 0.5024, 0.4974, 0.0015], ["Ga", 0.6727, 0.8351, 0.9965], ["Ga", 0.5013, 0.9969, 0.9997], ["Ga", 0.6707, 0.3306, 0.0017], ["Ga", 0.8369, 0.6628, 0.9988], ["Ga", 0.8404, 0.1662, 0.0015], ["N", 0.1683, 0.6619, 0.0131], ["N", 0.341, 0.0009, 0.0161], ["N", 0.1695, 0.1665, 0.013], ["N", 0.3357, 0.4991, 0.0138], ["N", 0.5058, 0.8309, 0.0129], ["N", 0.5044, 0.3329, 0.015], ["N", 0.6705, 0.6672, 0.0122], ["N", 0.838, 0.997, 0.0134], ["N", 0.6703, 0.163, 0.0138], ["N", 0.8391, 0.4993, 0.0132], ["N", 0.0007, 0.8299, 0.0141], ["N", 0.0054, 0.3345, 0.014], ["Ga", 0.1665, 0.6649, 0.0553], ["Ga", 0.335, 0.0003, 0.0569], ["Ga", 0.1664, 0.1667, 0.0556], ["Ga", 0.3333, 0.5, 0.0557], ["Ga", 0.5013, 0.833, 0.0551], ["Ga", 0.5007, 0.3335, 0.0565], ["Ga", 0.6678, 0.6678, 0.0549], ["Ga", 0.8335, 0.9988, 0.0554], ["Ga", 0.6666, 0.1656, 0.0558], ["Ga", 0.835, 0.5007, 0.0554], ["Ga", 0.9995, 0.8328, 0.0558], ["Ga", 0.001, 0.3343, 0.0557], ["N", 0.0, 0.5, 0.0696], ["N", 0.1667, 0.8333, 0.0696], ["N", 0.0, 0.0, 0.0696], ["N", 0.1667, 0.3333, 0.0696], ["N", 0.3333, 0.6667, 0.0696], ["N", 0.3333, 0.1667, 0.0696], ["N", 0.5, 0.5, 0.0696], ["N", 0.6667, 0.8333, 0.0696], ["N", 0.5, 0.0, 0.0696], ["N", 0.6667, 0.3333, 0.0696], ["N", 0.8333, 0.6667, 0.0696], ["N", 0.8333, 0.1667, 0.0696], ["Ga", 0.0, 0.5, 0.1117], ["Ga", 0.1667, 0.8333, 0.1117], ["Ga", 0.0, 0.0, 0.1117], ["Ga", 0.1667, 0.3333, 0.1117], ["Ga", 0.3333, 0.6667, 0.1117], ["Ga", 0.3333, 0.1667, 0.1117], ["Ga", 0.5, 0.5, 0.1117], ["Ga", 0.6667, 0.8333, 0.1117], ["Ga", 0.5, 0.0, 0.1117], ["Ga", 0.6667, 0.3333, 0.1117], ["Ga", 0.8333, 0.6667, 0.1117], ["Ga", 0.8333, 0.1667, 0.1117], ["N", 0.1667, 0.6667, 0.1254], ["N", 0.3333, 1.0, 0.1254], ["N", 0.1667, 0.1667, 0.1254], ["N", 0.3333, 0.5, 0.1254], ["N", 0.5, 0.8333, 0.1254], ["N", 0.5, 0.3333, 0.1254], ["N", 0.6667, 0.6667, 0.1254], ["N", 0.8333, 1.0, 0.1254], ["N", 0.6667, 0.1667, 0.1254], ["N", 0.8333, 0.5, 0.1254], ["N", 0.0, 0.8333, 0.1254], ["N", 1.0, 0.3333, 0.1254], ["Ga", 0.1667, 0.6667, 0.1675], ["Ga", 0.3333, 1.0, 0.1675], ["Ga", 0.1667, 0.1667, 0.1675], ["Ga", 0.3333, 0.5, 0.1675], ["Ga", 0.5, 0.8333, 0.1675], ["Ga", 0.5, 0.3333, 0.1675], ["Ga", 0.6667, 0.6667, 0.1675], ["Ga", 0.8333, 1.0, 0.1675], ["Ga", 0.6667, 0.1667, 0.1675], ["Ga", 0.8333, 0.5, 0.1675], ["Ga", 0.0, 0.8333, 0.1675], ["Ga", 1.0, 0.3333, 0.1675], ["N", 0.0, 0.5, 0.1813], ["N", 0.1667, 0.8333, 0.1813], ["N", 0.0, 0.0, 0.1813], ["N", 0.1667, 0.3333, 0.1813], ["N", 0.3333, 0.6667, 0.1813], ["N", 0.3333, 0.1667, 0.1813], ["N", 0.5, 0.5, 0.1813], ["N", 0.6667, 0.8333, 0.1813], ["N", 0.5, 0.0, 0.1813], ["N", 0.6667, 0.3333, 0.1813], ["N", 0.8333, 0.6667, 0.1813], ["N", 0.8333, 0.1667, 0.1813], ["Ga", 0.0, 0.5, 0.2234], ["Ga", 0.1667, 0.8333, 0.2234], ["Ga", 0.0, 0.0, 0.2234], ["Ga", 0.1667, 0.3333, 0.2234], ["Ga", 0.3333, 0.6667, 0.2234], ["Ga", 0.3333, 0.1667, 0.2234], ["Ga", 0.5, 0.5, 0.2234], ["Ga", 0.6667, 0.8333, 0.2234], ["Ga", 0.5, 0.0, 0.2234], ["Ga", 0.6667, 0.3333, 0.2234], ["Ga", 0.8333, 0.6667, 0.2234], ["Ga", 0.8333, 0.1667, 0.2234], ["N", 0.1667, 0.6667, 0.2371], ["N", 0.3333, 1.0, 0.2371], ["N", 0.1667, 0.1667, 0.2371], ["N", 0.3333, 0.5, 0.2371], ["N", 0.5, 0.8333, 0.2371], ["N", 0.5, 0.3333, 0.2371], ["N", 0.6667, 0.6667, 0.2371], ["N", 0.8333, 1.0, 0.2371], ["N", 0.6667, 0.1667, 0.2371], ["N", 0.8333, 0.5, 0.2371], ["N", 0.0, 0.8333, 0.2371], ["N", 1.0, 0.3333, 0.2371], ["H", 0.3333, 1.0, 0.2591], ["H", 0.1667, 0.1667, 0.2591], ["H", 0.3333, 0.5, 0.2591], ["H", 0.5, 0.8333, 0.2591], ["H", 0.6667, 0.6667, 0.2591], ["H", 0.6667, 0.1667, 0.2591], ["H", 0.8333, 0.5, 0.2591], ["H", 0.0, 0.8333, 0.2591], ["H", 1.0, 0.3333, 0.2591], ["Ho", 0.1513, 0.633, 0.668], ["O", 0.2445, 0.1368, 0.9124], ["Ga", 0.1456, 0.8456, 0.7872], ["O", 0.9983, 0.1484, 0.6906], ["Ho", 0.4277, 0.1938, 0.883], ["Ga", 0.3018, 0.0026, 0.6682], ["O", 0.3398, 0.331, 0.689], ["O", 0.8061, 0.1257, 0.6409], ["O", 0.6302, 0.3466, 0.7919], ["O", 0.3123, 0.6974, 0.7449], ["O", 0.448, 0.1573, 0.6908], ["O", 0.0214, 0.2132, 0.9076], ["O", 0.1318, 0.8215, 0.744], ["Ga", 0.4843, 0.3158, 0.6643], ["O", 0.9681, 0.6274, 0.6966], ["O", 0.5785, 0.6104, 0.7539], ["Ga", 0.2712, 0.7996, 0.8581], ["O", 0.5474, 0.6281, 0.6971], ["O", 0.3565, 0.3641, 0.794], ["Ga", 0.1313, 0.0404, 0.8298], ["O", 0.865, 0.3241, 0.7928], ["Ga", 0.3435, 0.5042, 0.9439], ["O", 0.7484, 0.0177, 0.891], ["Ga", 0.7583, 0.3643, 0.7646], ["O", 0.8516, 0.8495, 0.691], ["Ga", 0.0075, 0.5103, 0.8064], ["O", 0.5075, 0.4762, 0.6407], ["O", 0.1526, 0.8356, 0.6443], ["Ho", 0.8158, 0.4742, 0.9297], ["O", 0.636, 0.7617, 0.8641], ["O", 0.8622, 0.1703, 0.9623], ["O", 0.5096, 0.9795, 0.9604], ["Ho", 0.333, 0.8285, 0.9334], ["O", 0.344, 0.6597, 0.9592], ["O", 0.4859, 0.7228, 0.7961], ["O", 0.8676, 0.8145, 0.7536], ["O", 0.7529, 0.8706, 0.8024], ["O", 0.9853, 0.0145, 0.8617], ["O", 0.3409, 0.7389, 0.8893], ["O", 0.0026, 0.1688, 0.7528], ["O", 0.0189, 0.4692, 0.7418], ["O", 0.3282, 0.8429, 0.6897], ["O", 0.799, 0.3045, 0.6852], ["Ga", 0.1976, 0.5139, 0.7328], ["Ga", 0.8955, 0.2203, 0.8796], ["O", 0.1724, 0.3587, 0.9588], ["O", 0.01, 0.6475, 0.7838], ["Ga", 0.9888, 0.8443, 0.6636], ["O", 0.2742, 0.0375, 0.8065], ["O", 0.8263, 0.6804, 0.6448], ["Ga", 0.4966, 0.3209, 0.9468], ["O", 0.4732, 0.4654, 0.9619], ["Ho", 0.9172, 0.2658, 0.7169], ["Ga", 0.5972, 0.0501, 0.8651], ["Ga", 0.8306, 0.9956, 0.6661], ["O", 0.1696, 0.4991, 0.7967], ["Ga", 0.6365, 0.6329, 0.6609], ["Ho", 0.6882, 0.0704, 0.9329], ["O", 0.3491, 0.1608, 0.9627], ["Ga", 0.8205, 0.472, 0.6707], ["O", 0.5046, 0.3616, 0.7401], ["Ga", 0.437, 0.6446, 0.8801], ["O", 0.167, 0.8947, 0.8599], ["O", 0.2106, 0.8677, 0.9656], ["O", 0.0858, 0.1669, 0.806], ["O", 0.1385, 0.9611, 0.6892], ["Ga", 0.8416, 0.7639, 0.7926], ["Ga", 0.8084, 0.8983, 0.8774], ["Ho", 0.8626, 0.1061, 0.7908], ["Ga", 0.6259, 0.7857, 0.7684], ["O", 0.9638, 0.512, 0.6428], ["O", 0.4246, 0.0243, 0.7433], ["Ga", 0.0373, 0.8018, 0.8894], ["O", 0.546, 0.1855, 0.8446], ["O", 0.7102, 0.8584, 0.9564], ["Ga", 0.1692, 0.3069, 0.676], ["Ga", 0.675, 0.1566, 0.6617], ["O", 0.7281, 0.2184, 0.7418], ["Ga", 0.122, 0.1489, 0.8883], ["O", 0.6448, 0.3036, 0.6432], ["O", 0.8835, 0.8227, 0.9043], ["O", 0.5149, 0.0533, 0.9002], ["O", 0.3865, 0.5108, 0.9067], ["O", 0.5744, 0.3572, 0.9109], ["Ho", 0.2258, 0.3781, 0.83], ["Ga", 0.5404, 0.4492, 0.7803], ["Ho", 0.7422, 0.6515, 0.7198], ["O", 0.0139, 0.8692, 0.8086], ["Ga", 0.2999, 0.8498, 0.7285], ["O", 0.2301, 0.1285, 0.7451], ["O", 0.1462, 0.454, 0.6949], ["Ga", 0.5047, 0.8535, 0.6633], ["O", 0.246, 0.2073, 0.8563], ["O", 0.2789, 0.4141, 0.7426], ["O", 0.9835, 0.4686, 0.9573], ["O", 0.6586, 0.3317, 0.9623], ["O", 0.6459, 0.8054, 0.645], ["O", 0.8441, 0.2966, 0.9116], ["Ga", 0.5838, 0.6919, 0.8261], ["Ga", 0.9932, 0.6249, 0.7401], ["Ga", 0.4306, 0.0195, 0.8127], ["O", 0.3379, 0.1573, 0.6427], ["O", 0.8019, 0.5246, 0.7459], ["O", 0.4481, 0.9146, 0.8435], ["O", 0.8649, 0.4616, 0.8363], ["O", 0.6631, 0.9922, 0.6842], ["O", 0.1582, 0.3656, 0.6412], ["Ga", 0.5929, 0.0522, 0.7561], ["O", 0.4128, 0.5631, 0.8446], ["Ga", 0.4346, 0.4628, 0.7187], ["O", 0.6851, 0.9547, 0.7522], ["Ga", 0.1909, 0.0064, 0.9436], ["Ho", 0.0225, 0.9962, 0.7245], ["Ga", 0.4011, 0.1763, 0.7283], ["Ga", 0.8512, 0.8266, 0.9442], ["Ga", 0.2015, 0.2502, 0.7686], ["O", 0.6038, 0.0829, 0.7956], ["O", 0.6734, 0.6073, 0.8071], ["O", 0.0187, 0.9774, 0.9593], ["O", 0.0469, 0.3724, 0.8611], ["Ga", 0.0009, 0.514, 0.8645], ["O", 0.3523, 0.7012, 0.6446], ["O", 0.8359, 0.6614, 0.9582], ["Ga", 0.9995, 0.3147, 0.9406], ["O", 0.1748, 0.8728, 0.9159], ["O", 0.3051, 0.8349, 0.7943], ["O", 0.1418, 0.6384, 0.8407], ["Ga", 0.3087, 0.6756, 0.7867], ["O", 0.7709, 0.1636, 0.8467], ["O", 0.9648, 0.9782, 0.6421], ["O", 0.4966, 0.0051, 0.6442], ["O", 0.6654, 0.4842, 0.6832], ["Ga", 0.7149, 0.287, 0.8227], ["O", 0.9627, 0.6068, 0.893]]}, "structure_after_r2scan": {"lattice_angstrom": [[9.567, 5.524, 0.0], [-9.567, 5.524, 0.0], [0.0, 0.0, 46.51]], "sites_fractional": [["Ga", 0.9902, 0.4976, 0.6047], ["Ga", 0.1624, 0.8346, 0.6044], ["Ga", 0.9944, 0.0005, 0.6033], ["Ga", 0.1636, 0.3367, 0.6039], ["Ga", 0.3357, 0.6706, 0.6052], ["Ga", 0.329, 0.1643, 0.6035], ["Ga", 0.4955, 0.4953, 0.6015], ["Ga", 0.6641, 0.8305, 0.6027], ["Ga", 0.4992, 0.0034, 0.6028], ["Ga", 0.66, 0.3313, 0.6033], ["Ga", 0.8313, 0.6686, 0.6043], ["Ga", 0.8321, 0.1652, 0.6019], ["N", 0.1639, 0.6658, 0.5917], ["N", 0.3297, 0.9977, 0.5898], ["N", 0.163, 0.1677, 0.5904], ["N", 0.3325, 0.5041, 0.5898], ["N", 0.4995, 0.8357, 0.5898], ["N", 0.4943, 0.3287, 0.5886], ["N", 0.6643, 0.665, 0.5894], ["N", 0.8287, 0.997, 0.5887], ["N", 0.6653, 0.1682, 0.5891], ["N", 0.8263, 0.5002, 0.59], ["N", 0.9974, 0.834, 0.5898], ["N", 0.9958, 0.3355, 0.5894], ["Ga", 0.1665, 0.6664, 0.5487], ["Ga", 0.3327, 0.9996, 0.5477], ["Ga", 0.1663, 0.1671, 0.548], ["Ga", 0.3331, 0.501, 0.5478], ["Ga", 0.4998, 0.8335, 0.5477], ["Ga", 0.4995, 0.3324, 0.5472], ["Ga", 0.667, 0.6666, 0.5475], ["Ga", 0.8328, 0.9994, 0.5472], ["Ga", 0.6666, 0.1671, 0.5474], ["Ga", 0.8324, 0.5001, 0.5479], ["Ga", 0.9996, 0.8333, 0.5478], ["Ga", 0.9996, 0.3342, 0.5477], ["N", 0.0, 0.5, 0.5337], ["N", 0.1667, 0.8333, 0.5337], ["N", 0.0, 0.0, 0.5337], ["N", 0.1667, 0.3333, 0.5337], ["N", 0.3333, 0.6667, 0.5337], ["N", 0.3333, 0.1667, 0.5337], ["N", 0.5, 0.5, 0.5337], ["N", 0.6667, 0.8333, 0.5337], ["N", 0.5, 0.0, 0.5337], ["N", 0.6667, 0.3333, 0.5337], ["N", 0.8333, 0.6667, 0.5337], ["N", 0.8333, 0.1667, 0.5337], ["Ga", 0.0, 0.5, 0.4916], ["Ga", 0.1667, 0.8333, 0.4916], ["Ga", 0.0, 0.0, 0.4916], ["Ga", 0.1667, 0.3333, 0.4916], ["Ga", 0.3333, 0.6667, 0.4916], ["Ga", 0.3333, 0.1667, 0.4916], ["Ga", 0.5, 0.5, 0.4916], ["Ga", 0.6667, 0.8333, 0.4916], ["Ga", 0.5, 0.0, 0.4916], ["Ga", 0.6667, 0.3333, 0.4916], ["Ga", 0.8333, 0.6667, 0.4916], ["Ga", 0.8333, 0.1667, 0.4916], ["N", 0.1667, 0.6667, 0.4778], ["N", 0.3333, 1.0, 0.4778], ["N", 0.1667, 0.1667, 0.4778], ["N", 0.3333, 0.5, 0.4778], ["N", 0.5, 0.8333, 0.4778], ["N", 0.5, 0.3333, 0.4778], ["N", 0.6667, 0.6667, 0.4778], ["N", 0.8333, 1.0, 0.4778], ["N", 0.6667, 0.1667, 0.4778], ["N", 0.8333, 0.5, 0.4778], ["N", 0.0, 0.8333, 0.4778], ["N", 1.0, 0.3333, 0.4778], ["Ga", 0.1667, 0.6667, 0.4357], ["Ga", 0.3333, 1.0, 0.4357], ["Ga", 0.1667, 0.1667, 0.4357], ["Ga", 0.3333, 0.5, 0.4357], ["Ga", 0.5, 0.8333, 0.4357], ["Ga", 0.5, 0.3333, 0.4357], ["Ga", 0.6667, 0.6667, 0.4357], ["Ga", 0.8333, 1.0, 0.4357], ["Ga", 0.6667, 0.1667, 0.4357], ["Ga", 0.8333, 0.5, 0.4357], ["Ga", 0.0, 0.8333, 0.4357], ["Ga", 1.0, 0.3333, 0.4357], ["N", 0.0, 0.5, 0.422], ["N", 0.1667, 0.8333, 0.422], ["N", 0.0, 0.0, 0.422], ["N", 0.1667, 0.3333, 0.422], ["N", 0.3333, 0.6667, 0.422], ["N", 0.3333, 0.1667, 0.422], ["N", 0.5, 0.5, 0.422], ["N", 0.6667, 0.8333, 0.422], ["N", 0.5, 0.0, 0.422], ["N", 0.6667, 0.3333, 0.422], ["N", 0.8333, 0.6667, 0.422], ["N", 0.8333, 0.1667, 0.422], ["Ga", 0.0, 0.5, 0.3799], ["Ga", 0.1667, 0.8333, 0.3799], ["Ga", 0.0, 0.0, 0.3799], ["Ga", 0.1667, 0.3333, 0.3799], ["Ga", 0.3333, 0.6667, 0.3799], ["Ga", 0.3333, 0.1667, 0.3799], ["Ga", 0.5, 0.5, 0.3799], ["Ga", 0.6667, 0.8333, 0.3799], ["Ga", 0.5, 0.0, 0.3799], ["Ga", 0.6667, 0.3333, 0.3799], ["Ga", 0.8333, 0.6667, 0.3799], ["Ga", 0.8333, 0.1667, 0.3799], ["N", 0.1667, 0.6667, 0.3661], ["N", 0.3333, 1.0, 0.3661], ["N", 0.1667, 0.1667, 0.3661], ["N", 0.3333, 0.5, 0.3661], ["N", 0.5, 0.8333, 0.3661], ["N", 0.5, 0.3333, 0.3661], ["N", 0.6667, 0.6667, 0.3661], ["N", 0.8333, 1.0, 0.3661], ["N", 0.6667, 0.1667, 0.3661], ["N", 0.8333, 0.5, 0.3661], ["N", 0.0, 0.8333, 0.3661], ["N", 1.0, 0.3333, 0.3661], ["H", 0.3333, 1.0, 0.3442], ["H", 0.1667, 0.1667, 0.3442], ["H", 0.3333, 0.5, 0.3442], ["H", 0.5, 0.8333, 0.3442], ["H", 0.6667, 0.6667, 0.3442], ["H", 0.6667, 0.1667, 0.3442], ["H", 0.8333, 0.5, 0.3442], ["H", 0.0, 0.8333, 0.3442], ["H", 1.0, 0.3333, 0.3442], ["Ga", 0.0021, 0.4989, 0.9971], ["Ga", 0.171, 0.8365, 0.0027], ["Ga", 0.0045, 0.9999, 0.9997], ["Ga", 0.1701, 0.3365, 0.9994], ["Ga", 0.3362, 0.6684, 0.9997], ["Ga", 0.3383, 0.1652, 0.0019], ["Ga", 0.5019, 0.5001, 0.0016], ["Ga", 0.6713, 0.8345, 0.9973], ["Ga", 0.5009, 0.9979, 0.9993], ["Ga", 0.6703, 0.3307, 0.0005], ["Ga", 0.8362, 0.6658, 0.9991], ["Ga", 0.8383, 0.1664, 0.9999], ["N", 0.167, 0.6642, 0.0131], ["N", 0.3408, 0.0028, 0.0158], ["N", 0.17, 0.1688, 0.0129], ["N", 0.3353, 0.5014, 0.0139], ["N", 0.5048, 0.8328, 0.013], ["N", 0.5049, 0.3343, 0.0142], ["N", 0.6698, 0.6671, 0.013], ["N", 0.8379, 0.0001, 0.0132], ["N", 0.6699, 0.1645, 0.0134], ["N", 0.8371, 0.4998, 0.0126], ["N", 0.0002, 0.8323, 0.0142], ["N", 0.0037, 0.3352, 0.0133], ["Ga", 0.1662, 0.6653, 0.0554], ["Ga", 0.3351, 0.0006, 0.0568], ["Ga", 0.1665, 0.167, 0.0555], ["Ga", 0.3332, 0.5003, 0.0558], ["Ga", 0.5011, 0.8334, 0.0552], ["Ga", 0.5009, 0.3335, 0.0561], ["Ga", 0.6676, 0.6677, 0.0553], ["Ga", 0.8336, 0.9997, 0.0553], ["Ga", 0.6667, 0.1659, 0.0555], ["Ga", 0.8345, 0.5005, 0.0552], ["Ga", 0.9994, 0.8331, 0.0559], ["Ga", 0.0004, 0.334, 0.0553], ["N", 0.0, 0.5, 0.0696], ["N", 0.1667, 0.8333, 0.0696], ["N", 0.0, 0.0, 0.0696], ["N", 0.1667, 0.3333, 0.0696], ["N", 0.3333, 0.6667, 0.0696], ["N", 0.3333, 0.1667, 0.0696], ["N", 0.5, 0.5, 0.0696], ["N", 0.6667, 0.8333, 0.0696], ["N", 0.5, 0.0, 0.0696], ["N", 0.6667, 0.3333, 0.0696], ["N", 0.8333, 0.6667, 0.0696], ["N", 0.8333, 0.1667, 0.0696], ["Ga", 0.0, 0.5, 0.1117], ["Ga", 0.1667, 0.8333, 0.1117], ["Ga", 0.0, 0.0, 0.1117], ["Ga", 0.1667, 0.3333, 0.1117], ["Ga", 0.3333, 0.6667, 0.1117], ["Ga", 0.3333, 0.1667, 0.1117], ["Ga", 0.5, 0.5, 0.1117], ["Ga", 0.6667, 0.8333, 0.1117], ["Ga", 0.5, 0.0, 0.1117], ["Ga", 0.6667, 0.3333, 0.1117], ["Ga", 0.8333, 0.6667, 0.1117], ["Ga", 0.8333, 0.1667, 0.1117], ["N", 0.1667, 0.6667, 0.1254], ["N", 0.3333, 1.0, 0.1254], ["N", 0.1667, 0.1667, 0.1254], ["N", 0.3333, 0.5, 0.1254], ["N", 0.5, 0.8333, 0.1254], ["N", 0.5, 0.3333, 0.1254], ["N", 0.6667, 0.6667, 0.1254], ["N", 0.8333, 1.0, 0.1254], ["N", 0.6667, 0.1667, 0.1254], ["N", 0.8333, 0.5, 0.1254], ["N", 0.0, 0.8333, 0.1254], ["N", 1.0, 0.3333, 0.1254], ["Ga", 0.1667, 0.6667, 0.1675], ["Ga", 0.3333, 1.0, 0.1675], ["Ga", 0.1667, 0.1667, 0.1675], ["Ga", 0.3333, 0.5, 0.1675], ["Ga", 0.5, 0.8333, 0.1675], ["Ga", 0.5, 0.3333, 0.1675], ["Ga", 0.6667, 0.6667, 0.1675], ["Ga", 0.8333, 1.0, 0.1675], ["Ga", 0.6667, 0.1667, 0.1675], ["Ga", 0.8333, 0.5, 0.1675], ["Ga", 0.0, 0.8333, 0.1675], ["Ga", 1.0, 0.3333, 0.1675], ["N", 0.0, 0.5, 0.1813], ["N", 0.1667, 0.8333, 0.1813], ["N", 0.0, 0.0, 0.1813], ["N", 0.1667, 0.3333, 0.1813], ["N", 0.3333, 0.6667, 0.1813], ["N", 0.3333, 0.1667, 0.1813], ["N", 0.5, 0.5, 0.1813], ["N", 0.6667, 0.8333, 0.1813], ["N", 0.5, 0.0, 0.1813], ["N", 0.6667, 0.3333, 0.1813], ["N", 0.8333, 0.6667, 0.1813], ["N", 0.8333, 0.1667, 0.1813], ["Ga", 0.0, 0.5, 0.2234], ["Ga", 0.1667, 0.8333, 0.2234], ["Ga", 0.0, 0.0, 0.2234], ["Ga", 0.1667, 0.3333, 0.2234], ["Ga", 0.3333, 0.6667, 0.2234], ["Ga", 0.3333, 0.1667, 0.2234], ["Ga", 0.5, 0.5, 0.2234], ["Ga", 0.6667, 0.8333, 0.2234], ["Ga", 0.5, 0.0, 0.2234], ["Ga", 0.6667, 0.3333, 0.2234], ["Ga", 0.8333, 0.6667, 0.2234], ["Ga", 0.8333, 0.1667, 0.2234], ["N", 0.1667, 0.6667, 0.2371], ["N", 0.3333, 1.0, 0.2371], ["N", 0.1667, 0.1667, 0.2371], ["N", 0.3333, 0.5, 0.2371], ["N", 0.5, 0.8333, 0.2371], ["N", 0.5, 0.3333, 0.2371], ["N", 0.6667, 0.6667, 0.2371], ["N", 0.8333, 1.0, 0.2371], ["N", 0.6667, 0.1667, 0.2371], ["N", 0.8333, 0.5, 0.2371], ["N", 0.0, 0.8333, 0.2371], ["N", 1.0, 0.3333, 0.2371], ["H", 0.3333, 1.0, 0.2591], ["H", 0.1667, 0.1667, 0.2591], ["H", 0.3333, 0.5, 0.2591], ["H", 0.5, 0.8333, 0.2591], ["H", 0.6667, 0.6667, 0.2591], ["H", 0.6667, 0.1667, 0.2591], ["H", 0.8333, 0.5, 0.2591], ["H", 0.0, 0.8333, 0.2591], ["H", 1.0, 0.3333, 0.2591], ["Ho", 0.1561, 0.6565, 0.6684], ["O", 0.235, 0.1468, 0.9118], ["Ga", 0.1383, 0.8676, 0.788], ["O", 0.9976, 0.1667, 0.692], ["Ho", 0.4212, 0.2199, 0.882], ["Ga", 0.2952, 0.0153, 0.6704], ["O", 0.3374, 0.3461, 0.6891], ["O", 0.8184, 0.1428, 0.641], ["O", 0.6281, 0.3755, 0.7914], ["O", 0.3017, 0.7206, 0.7452], ["O", 0.446, 0.1751, 0.6919], ["O", 0.0199, 0.241, 0.9071], ["O", 0.1218, 0.8485, 0.7445], ["Ga", 0.4853, 0.3244, 0.6644], ["O", 0.9733, 0.6495, 0.6962], ["O", 0.573, 0.6364, 0.7537], ["Ga", 0.2634, 0.8206, 0.8594], ["O", 0.5453, 0.6417, 0.696], ["O", 0.3502, 0.388, 0.7941], ["Ga", 0.1233, 0.0645, 0.8299], ["O", 0.8603, 0.3447, 0.792], ["Ga", 0.3434, 0.5127, 0.9439], ["O", 0.7374, 0.0458, 0.8934], ["Ga", 0.7554, 0.391, 0.7642], ["O", 0.8527, 0.8637, 0.6918], ["Ga", 0.0017, 0.5298, 0.8065], ["O", 0.5093, 0.4807, 0.6406], ["O", 0.1497, 0.847, 0.6448], ["Ho", 0.8181, 0.4953, 0.929], ["O", 0.6291, 0.7878, 0.8653], ["O", 0.8499, 0.178, 0.9602], ["O", 0.5052, 0.9881, 0.9597], ["Ho", 0.3277, 0.8335, 0.9344], ["O", 0.3383, 0.665, 0.9594], ["O", 0.4812, 0.749, 0.7958], ["O", 0.8536, 0.8399, 0.7545], ["O", 0.7462, 0.8966, 0.8041], ["O", 0.9723, 0.0396, 0.8629], ["O", 0.3353, 0.7573, 0.8898], ["O", 0.9981, 0.1891, 0.7536], ["O", 0.0146, 0.4898, 0.7412], ["O", 0.3135, 0.8649, 0.6908], ["O", 0.804, 0.318, 0.6848], ["Ga", 0.1945, 0.5373, 0.7326], ["Ga", 0.8882, 0.2403, 0.8791], ["O", 0.1723, 0.3653, 0.959], ["O", 0.0117, 0.669, 0.7835], ["Ga", 0.9864, 0.8517, 0.6648], ["O", 0.2653, 0.061, 0.8069], ["O", 0.8273, 0.6886, 0.6448], ["Ga", 0.4953, 0.3277, 0.9464], ["O", 0.4725, 0.4715, 0.9618], ["Ho", 0.9153, 0.2852, 0.7183], ["Ga", 0.5887, 0.0723, 0.865], ["Ga", 0.8463, 0.0196, 0.6673], ["O", 0.1666, 0.5229, 0.7972], ["Ga", 0.6382, 0.638, 0.6606], ["Ho", 0.6701, 0.1302, 0.932], ["O", 0.3476, 0.1663, 0.9619], ["Ga", 0.8253, 0.488, 0.6712], ["O", 0.5023, 0.3868, 0.7403], ["Ga", 0.4335, 0.6656, 0.8804], ["O", 0.1571, 0.9153, 0.86], ["O", 0.2047, 0.8731, 0.9653], ["O", 0.0791, 0.19, 0.8067], ["O", 0.133, 0.9803, 0.6899], ["Ga", 0.833, 0.7894, 0.7935], ["Ga", 0.798, 0.9244, 0.8803], ["Ho", 0.859, 0.1291, 0.7916], ["Ga", 0.6246, 0.8127, 0.7686], ["O", 0.9696, 0.5272, 0.6434], ["O", 0.4195, 0.0484, 0.7441], ["Ga", 0.0304, 0.8203, 0.8894], ["O", 0.5366, 0.208, 0.8441], ["O", 0.7, 0.8417, 0.9583], ["Ga", 0.168, 0.3259, 0.6768], ["Ga", 0.6833, 0.1689, 0.661], ["O", 0.7227, 0.2447, 0.7411], ["Ga", 0.1152, 0.1683, 0.8885], ["O", 0.6467, 0.3125, 0.6434], ["O", 0.8785, 0.8426, 0.9048], ["O", 0.5014, 0.0802, 0.899], ["O", 0.3827, 0.5276, 0.9064], ["O", 0.5726, 0.3736, 0.9108], ["Ho", 0.2204, 0.4026, 0.8301], ["Ga", 0.5351, 0.4758, 0.7805], ["Ho", 0.7349, 0.6729, 0.7204], ["O", 0.0058, 0.8905, 0.8091], ["Ga", 0.2913, 0.8755, 0.7294], ["O", 0.2267, 0.1528, 0.7451], ["O", 0.1453, 0.4742, 0.6947], ["Ga", 0.5223, 0.8628, 0.6606], ["O", 0.2381, 0.2302, 0.8565], ["O", 0.2745, 0.4364, 0.7422], ["O", 0.9815, 0.4764, 0.9567], ["O", 0.6562, 0.3226, 0.9601], ["O", 0.6434, 0.8036, 0.6433], ["O", 0.8373, 0.326, 0.9086], ["Ga", 0.5783, 0.7214, 0.8265], ["Ga", 0.9924, 0.6483, 0.7398], ["Ga", 0.4216, 0.0434, 0.8134], ["O", 0.3413, 0.1632, 0.643], ["O", 0.802, 0.5525, 0.7457], ["O", 0.4387, 0.9361, 0.8439], ["O", 0.8566, 0.479, 0.8357], ["O", 0.6718, 0.0011, 0.6834], ["O", 0.1584, 0.3737, 0.641], ["Ga", 0.5894, 0.0813, 0.757], ["O", 0.4074, 0.5878, 0.8445], ["Ga", 0.4287, 0.4811, 0.7181], ["O", 0.684, 0.9857, 0.7541], ["Ga", 0.1878, 0.014, 0.9427], ["Ho", 0.0206, 0.0142, 0.7255], ["Ga", 0.3985, 0.2009, 0.7287], ["Ga", 0.8478, 0.8322, 0.9449], ["Ga", 0.1968, 0.2732, 0.7687], ["O", 0.5964, 0.1129, 0.7963], ["O", 0.6652, 0.6329, 0.8074], ["O", 0.0166, 0.984, 0.9593], ["O", 0.0386, 0.3906, 0.8597], ["Ga", 0.9906, 0.5312, 0.8643], ["O", 0.354, 0.7154, 0.6452], ["O", 0.8384, 0.6674, 0.9585], ["Ga", 0.9998, 0.3243, 0.9413], ["O", 0.1711, 0.88, 0.9153], ["O", 0.3009, 0.8613, 0.7942], ["O", 0.1343, 0.6602, 0.8415], ["Ga", 0.3031, 0.7007, 0.7871], ["O", 0.7615, 0.1814, 0.8464], ["O", 0.9655, 0.9863, 0.6426], ["O", 0.5125, 0.014, 0.6433], ["O", 0.67, 0.5001, 0.6839], ["Ga", 0.7055, 0.3047, 0.8216], ["O", 0.9513, 0.6246, 0.8924]]}, "definitions": "The barrier for holes is the channel's valence edge less the insulator's, and that for electrons is the insulator's conduction edge less the channel's. By our own rule, the glass's valence edge passes over one filled level for every 20 anions, which in oxides usually puts it 0.2 to 0.7 eV under the highest, and with nitrogen can put it further. Its conduction edge passes over up to as many empty levels that are spread over fewer than ten atoms.", "run_times": ["r²SCAN and HSE06 on the channel's crystal in our DFT code (4 atoms): 11 s on 16 vCPUs (Intel Xeon).", "melt, quench and vibrations of the glass with PET-MAD, 6 runs (115 atoms): 1,730 to 2,681 s each on 4 vCPUs (AMD EPYC).", "r²SCAN relaxation of the glass in our DFT code, 6 runs (115 atoms): 119 to 554 s each on 16 vCPUs (AMD EPYC, Intel Xeon).", "levels of the glass in our DFT code, once with HSE06 and twice with dielectric-dependent PBE0, 6 runs (115 atoms): 559 to 758 s each on 16 vCPUs (Intel Xeon).", "melt and quench of the insulator on the channel with PET-MAD, 10 runs (302 atoms): 1,164 to 4,135 s each on 16 vCPUs (AMD EPYC).", "r²SCAN relaxation of the stack in our DFT code, 10 runs (392 atoms): 385 to 865 s each on 16 vCPUs (AMD EPYC, Intel Xeon)."]}